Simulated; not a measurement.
{"title": "The residual resistivity of CuAl2 (θ phase) with B between the sites (begun at the place that a DFT search chose), 11.9 for each 100 of all its sites", "composition, at.%": {"Cu": 29.8, "Al": 59.6, "B": 10.6}, "the perfect crystal": "CuAl2 (θ phase), I4/mcm (140)", "series": ["The residual resistivity of CuAl2 (θ phase) with B between the sites (begun at the place that a DFT search chose)", "The residual resistivity of CuAl2 (θ phase) with defects, about 12 for each 100 of all the crystal's sites", "The residual resistivity of conductors with B between the sites, about 12 for each 100 of all the crystal's sites"], "method": "The Kubo–Greenwood formula, summed by our own script on the levels and velocities of plane-wave PAW DFT in VASP 6.6.1, in r²SCAN, PBEsol and LDA, all on structures that PBEsol relaxed at 520 eV on 2×2×2 k-points. Each method has one self-consistent run on each cell, on 8 other inequivalent k-points, at 400 eV, with a Gaussian smearing of 0.1 eV and the PBE PAW datasets B, Al and Cu. The runs have no spin, and no moments were tried. A periodic cell conducts perfectly by itself, so each one's conductivity, as a mean over directions, was summed with an added scattering rate η of 0.1 to 0.5 eV (a Lorentzian's half width), and fitted to 1/(ρ + aη) + cη. The result is the cells' mean ρ, and the extrapolation is our own. The atoms are at rest, so it leaves out phonons, as well as grain boundaries, surfaces, spin–orbit coupling and localisation beyond the cell.", "structures found by": "Three supercells of different shapes each had 70 Cu and 140 Al sites. In each, 25 B atoms were put at random, but at least 2.45 Å apart, on images of one place. That place is the lowest that our other runs' first search by DFT found for a lone one, as the learned potential PET-MAD then relaxed it. The potential's own search chose another. Each cell was shaken and relaxed on PET-MAD, and PBEsol then relaxed its atoms and its cell. The disorder is frozen in, and wasn't annealed. We didn't calculate whether the crystal would hold so much, or would hold it in this form, so a real film may instead have other defects, clusters or a second phase.", "our tests": "We compared about 680 of our results with about 3 defects for each 100 sites, in PBEsol, with the dilute limit by another method and program, which they needn't match exactly. In hosts with ample carriers, about 530 defects with no spin gave a median of 0.99 times that limit, with four fifths between 0.78 and 1.22 times, and all between 0.3 and 2.5. Another 70 weak scatterers, whose limit is under 5 µΩ·cm, gave 0.8 to 2.3 times, and 34 that were run with spin 0.2 to 1.9. In semimetals and other hosts with few carriers, 46 gave 0.1 to 3.3 times. That leaves out the cases that we call unresolved and ten whose guests lay in another place, and no larger amount was compared. The functionals share these errors, so their spread is no bound on them.", "lab check": "This method narrowly passed its lab check on crystals. r²SCAN (or PBEsol, for three with moments) was off by a factor of 1.32 on average, where our limit for passing is 1.35, against the measured residual resistivities of 21 crystals with 2 to 26% of vacancies or solutes. It gave 0.6 to 1.3 times the measured value, but 3.5 times for one nitride whose perfect crystal is unstable. It put in the right order all ten pairs that differ only in amount, and whose measured values differ by over 20%. None had interstitials or exchanged atoms, and none was of NiAl, TiN, Ru, Mo, Rh or Ir.", "doubts": ["Some of these results are doubtful; see the notes after them."], "results": {"r²SCAN": {"the residual resistivity, in µΩ·cm": 75.9, "the same from each cell alone, µΩ·cm": [70.9, 79.0, 77.7], "the same from η of 0.2 to 0.6 eV, µΩ·cm": 78.9, "the same for the perfect crystal, which should give zero, µΩ·cm": 0.8, "states at the Fermi level, per eV and atom": 0.25, "the perfect crystal's states there": 0.29}, "PBEsol": {"the residual resistivity, in µΩ·cm": 72.2, "the same from each cell alone, µΩ·cm": [69.4, 74.1, 73.2], "the same from η of 0.2 to 0.6 eV, µΩ·cm": 75.0, "the same for the perfect crystal, which should give zero, µΩ·cm": 0.7, "states at the Fermi level, per eV and atom": 0.27, "the perfect crystal's states there": 0.31}, "LDA": {"the residual resistivity, in µΩ·cm": 72.2, "the same from each cell alone, µΩ·cm": [69.8, 73.8, 73.1], "the same from η of 0.2 to 0.6 eV, µΩ·cm": 75.0, "the same for the perfect crystal, which should give zero, µΩ·cm": 0.7, "states at the Fermi level, per eV and atom": 0.27, "the perfect crystal's states there": 0.31}}, "the methods' range, as % of their mean": 5, "the resistivity over the number of defects for each 100 of all the sites, µΩ·cm": {"r²SCAN": 6.4, "PBEsol": 6.1, "LDA": 6.1}, "each element's rough share of the states at the Fermi level within the atoms' spheres, in r²SCAN, %": {"Cu": 51, "Al": 35, "B": 14}, "cells with as many guests that began elsewhere (each has its own random arrangements)": {"begun at the place that a learned potential chose": {"r²SCAN": {"their mean energy over these cells', eV for each guest": 0.25, "the residual resistivity, in µΩ·cm": 77.2}, "PBEsol": {"their mean energy over these cells', eV for each guest": 0.23, "the residual resistivity, in µΩ·cm": 72.5}, "LDA": {"their mean energy over these cells', eV for each guest": 0.24, "the residual resistivity, in µΩ·cm": 72.2}}}, "the relaxed cells, in PBEsol": {"density, g/cm³": 4.39, "the perfect crystal's density, g/cm³": 4.5, "swelling over the perfect crystal with as many sites, % by volume (unsure by 0.5 points or more)": 5.7, "a guest's mean number of host atoms within 1.25 times its distance from the second nearest": {"Al": 5.1, "Cu": 1.9}, "the largest principal strain of any cell against the perfect crystal, at equal volumes, % (unsure by up to 2 points)": 6.6, "rms move of the atoms from their sites, Å": 0.31, "shortest and typical distance from an atom of the first element to the nearest of the second, Å": {"B–B": [1.67, 3.4], "B–Cu": [2.13, 2.24], "B–Al": [2.01, 2.09], "Cu–Cu": [2.4, 2.52], "Cu–Al": [2.36, 2.46], "Al–Al": [2.5, 2.72]}}, "the first cell": {"vectors, Å": [[-11.904, -6.0, 5.106], [-5.99, 11.972, -5.237], [-3.055, -8.913, -12.852]], "atoms, Å": [["B", -17.11, 2.6, -6.53], ["B", -12.6, 2.18, -1.62], ["B", -5.42, -2.47, -11.61], ["B", -13.11, 3.75, -4.71], ["B", -14.09, 5.68, -1.35], ["B", -14.34, -6.7, -8.75], ["B", -9.55, -6.61, -3.97], ["B", -8.44, 6.62, -4.14], ["B", -6.05, 3.77, -1.46], ["B", -8.44, -4.66, -10.59], ["B", -12.57, -3.58, 3.63], ["B", -5.18, -3.01, 1.19], ["B", -6.74, 2.78, -12.1], ["B", -6.61, -3.59, -6.57], ["B", -11.49, -3.26, -11.65], ["B", -15.51, -0.66, -6.34], ["B", -9.16, -5.19, -9.13], ["B", -14.44, -0.77, -12.02], ["B", -11.38, -3.57, -3.99], ["B", -14.24, -11.31, -6.28], ["B", -5.37, 3.59, -8.97], ["B", -14.93, 1.13, -9.26], ["B", -18.63, -3.52, -8.67], ["B", -5.44, -2.22, -3.63], ["B", -14.61, -4.99, -11.69], ["Al", -17.18, -2.37, -10.12], ["Al", -16.08, -7.07, -7.65], ["Al", -15.69, -5.26, -9.85], ["Al", -16.76, -4.18, -7.61], ["Al", -13.95, 1.12, -13.07], ["Al", -13.09, -3.96, -10.32], ["Al", -12.89, -2.08, -12.88], ["Al", -13.91, -0.81, -9.98], ["Al", -5.08, -8.13, -10.14], ["Al", -9.99, -0.82, -12.68], ["Al", -10.07, 1.02, -15.49], ["Al", -10.95, 2.08, -12.83], ["Al", -13.9, -4.86, -7.66], ["Al", -12.89, -9.83, -5.28], ["Al", -13.03, -8.03, -7.56], ["Al", -13.76, -6.97, -5.01], ["Al", -10.94, -1.84, -10.13], ["Al", -10.09, -6.94, -7.99], ["Al", -10.57, -5.03, -10.73], ["Al", -10.85, -4.07, -7.85], ["Al", -8.0, 0.93, -12.71], ["Al", -6.47, -3.76, -10.2], ["Al", -7.17, -1.85, -12.85], ["Al", -8.12, -0.89, -10.25], ["Al", -7.93, -5.11, -7.42], ["Al", -13.08, 2.09, -10.33], ["Al", -6.9, -8.01, -7.77], ["Al", -7.87, -6.96, -5.33], ["Al", -4.65, -1.76, -9.83], ["Al", -9.92, 5.03, -12.85], ["Al", -3.86, -5.1, -9.94], ["Al", -4.86, -3.93, -7.76], ["Al", -10.93, -7.86, -5.34], ["Al", -15.98, -0.69, -8.37], ["Al", -15.89, 0.72, -11.12], ["Al", -16.92, 2.0, -8.6], ["Al", -14.09, 0.81, -7.35], ["Al", -13.06, -4.04, -5.2], ["Al", -12.77, -2.11, -7.73], ["Al", -13.92, -1.06, -5.0], ["Al", -11.02, 3.98, -10.37], ["Al", -9.83, -1.06, -7.75], ["Al", -10.01, 1.05, -10.29], ["Al", -11.05, 2.04, -7.81], ["Al", -1.98, -4.88, -7.61], ["Al", -6.84, 2.12, -10.01], ["Al", -7.25, 4.61, -13.02], ["Al", -8.1, 5.1, -10.24], ["Al", -10.87, -2.01, -5.37], ["Al", -10.16, -7.27, -2.1], ["Al", -9.95, -4.93, -5.3], ["Al", -11.0, -3.94, -2.01], ["Al", -8.08, 0.94, -7.8], ["Al", -6.88, -3.74, -4.5], ["Al", -6.93, -1.91, -7.9], ["Al", -8.09, -0.89, -5.09], ["Al", -17.17, -1.96, -5.89], ["Al", -3.81, -0.8, -7.5], ["Al", -15.79, -5.08, -5.12], ["Al", -5.03, 2.02, -7.52], ["Al", -5.15, -2.14, -5.68], ["Al", -9.98, 5.04, -7.89], ["Al", -3.88, -4.98, -5.1], ["Al", -4.89, -4.01, -2.55], ["Al", -13.89, -4.99, -2.52], ["Al", -18.88, 1.97, -5.19], ["Al", -12.83, -7.95, -2.37], ["Al", -2.09, -0.9, -5.06], ["Al", -16.98, 3.96, -4.85], ["Al", -15.96, -1.04, -2.61], ["Al", -15.88, 1.04, -5.02], ["Al", -16.93, 1.99, -2.6], ["Al", -8.23, -5.25, -2.74], ["Al", -12.92, 1.73, -5.17], ["Al", -12.94, 3.95, -7.86], ["Al", -14.12, 5.36, -5.58], ["Al", -14.04, 0.83, -2.67], ["Al", -12.96, -3.94, 0.03], ["Al", -12.91, -2.12, -2.7], ["Al", -14.05, -0.93, -0.14], ["Al", -11.07, 3.88, -5.49], ["Al", -9.95, -0.97, -2.56], ["Al", -9.98, 0.93, -5.35], ["Al", -10.93, 1.84, -2.93], ["Al", -8.02, 6.98, -7.89], ["Al", -7.01, 1.98, -5.29], ["Al", -7.08, 4.0, -7.73], ["Al", -8.18, 5.06, -5.55], ["Al", -10.97, -1.98, -0.04], ["Al", -15.89, 5.01, -2.54], ["Al", -9.99, -5.01, 0.14], ["Al", -10.85, -3.95, 2.42], ["Al", -8.0, 0.9, -2.73], ["Al", -6.81, -3.85, -0.07], ["Al", -7.12, -1.85, -2.39], ["Al", -7.96, -0.87, 0.04], ["Al", -5.05, 4.05, -5.24], ["Al", -3.93, -0.88, -2.68], ["Al", -4.0, 1.01, -5.1], ["Al", -4.92, 2.06, -2.48], ["Al", -2.05, 1.03, -2.59], ["Al", -7.03, 8.02, -5.37], ["Al", -0.99, -1.98, -2.55], ["Al", -1.98, -1.04, 0.01], ["Al", -13.88, 7.03, -3.03], ["Al", -12.87, 2.15, 0.44], ["Al", -13.1, 4.05, -2.6], ["Al", -16.81, -4.13, -12.3], ["Al", -4.74, -1.62, -0.26], ["Al", -9.81, 5.17, -2.98], ["Al", -10.22, 7.16, -5.27], ["Al", -13.9, -0.95, -15.13], ["Al", -11.12, 3.74, -0.89], ["Al", -12.91, -9.81, -10.48], ["Al", -9.88, 0.89, -0.33], ["Al", -13.83, -7.03, -10.76], ["Al", -10.87, -1.78, -15.09], ["Al", -7.02, 2.13, -0.22], ["Al", -7.03, 3.8, -3.29], ["Al", -10.99, -4.05, -13.57], ["Al", -17.02, 3.84, -0.22], ["Al", -4.08, 4.87, -2.64], ["Al", -16.03, 0.93, -0.05], ["Al", -8.11, -0.98, -15.45], ["Al", -11.07, -7.89, -10.49], ["Al", -16.18, -1.22, -13.23], ["Al", -9.86, -10.93, -10.48], ["Al", -11.07, -9.81, -7.96], ["Al", -7.83, -4.9, -12.67], ["Al", -7.05, -10.04, -10.39], ["Al", -3.87, 0.98, 0.03], ["Al", -7.98, -6.88, -10.15], ["Al", -17.15, -8.07, -10.34], ["Al", -3.87, -6.79, -12.27], ["Al", -12.98, -1.95, 2.27], ["Al", -5.11, -3.85, -13.18], ["Al", -14.13, -11.02, -8.36], ["Al", -19.16, -4.22, -10.59], ["Al", -18.81, -2.16, -13.11], ["Al", -19.86, -1.23, -10.51], ["Cu", -17.97, -5.94, -9.05], ["Cu", -5.98, -0.18, -11.38], ["Cu", -14.98, -2.77, -11.47], ["Cu", -14.92, -2.9, -8.93], ["Cu", -11.92, 0.1, -14.05], ["Cu", -12.11, 0.11, -11.53], ["Cu", -15.1, -9.25, -6.41], ["Cu", -14.71, -8.92, -3.72], ["Cu", -12.23, -6.08, -9.07], ["Cu", -11.96, -5.94, -6.53], ["Cu", -9.25, -2.94, -11.65], ["Cu", -8.81, -3.06, -9.11], ["Cu", -9.01, -8.89, -6.7], ["Cu", -14.96, 3.26, -9.23], ["Cu", -5.85, -6.03, -8.91], ["Cu", -5.87, -5.82, -6.36], ["Cu", -17.98, 0.0, -9.51], ["Cu", -17.62, 0.37, -6.69], ["Cu", -14.91, -2.86, -6.44], ["Cu", -15.07, -3.05, -3.86], ["Cu", -11.92, 0.04, -8.96], ["Cu", -11.91, -0.09, -6.52], ["Cu", -8.89, 3.05, -11.55], ["Cu", -9.03, 3.01, -9.05], ["Cu", -11.74, -5.88, -3.75], ["Cu", -12.0, -5.97, -1.11], ["Cu", -8.71, -2.97, -6.38], ["Cu", -9.17, -3.04, -3.75], ["Cu", -5.94, 0.1, -8.91], ["Cu", -6.04, 0.04, -6.46], ["Cu", -5.96, -5.95, -3.88], ["Cu", -12.0, 6.09, -6.69], ["Cu", -2.92, -2.95, -6.35], ["Cu", -3.08, -2.91, -3.9], ["Cu", -6.0, 5.85, -9.12], ["Cu", -6.04, 6.01, -6.55], ["Cu", -14.83, 3.0, -6.24], ["Cu", -14.93, 2.98, -3.78], ["Cu", -14.89, -2.99, -1.32], ["Cu", -3.1, 3.03, -3.92], ["Cu", -11.92, -0.16, -3.98], ["Cu", -12.03, 0.04, -1.39], ["Cu", -9.02, 2.96, -6.6], ["Cu", -9.12, 2.97, -4.17], ["Cu", -11.95, -5.99, 1.36], ["Cu", -11.93, -5.84, 3.85], ["Cu", -8.89, -3.04, -1.23], ["Cu", -8.9, -2.92, 1.2], ["Cu", -5.99, -0.08, -3.91], ["Cu", -5.99, 0.15, -1.31], ["Cu", -8.93, 9.03, -6.63], ["Cu", -8.97, 8.83, -3.92], ["Cu", -14.81, 2.87, -1.23], ["Cu", -18.09, -6.1, -11.59], ["Cu", -12.08, 5.72, -4.25], ["Cu", -11.91, 5.92, -1.7], ["Cu", -11.98, -0.04, 1.13], ["Cu", -14.94, -8.81, -9.17], ["Cu", -8.99, 2.93, -1.75], ["Cu", -12.35, -5.74, -12.15], ["Cu", -6.25, 6.05, -4.0], ["Cu", -8.89, -2.99, -14.19], ["Cu", -11.91, -11.86, -9.21], ["Cu", -12.18, -11.92, -6.76], ["Cu", -9.02, -8.67, -11.64], ["Cu", -8.99, -8.93, -9.18], ["Cu", -2.77, 2.92, -1.15], ["Cu", -6.0, -6.0, -11.41], ["Cu", -9.06, 2.95, -16.83], ["Cu", -8.96, 2.95, -14.19]]}, "notes_on_the_results": {"doubts": ["A cell changed its shape by 7%, which a film's surroundings might not allow."]}, "run_times": ["relaxations with the learned potential PET-MAD, and not DFT, 5 runs (55 to 235 atoms): 16 to 139 s each on 4 vCPUs (AMD EPYC).", "PBEsol relaxation, in VASP, 6 runs (210 to 235 atoms): 1,062 to 8,145 s each on 32 vCPUs (Intel Xeon).", "r²SCAN single point with optical matrix elements, in VASP, 6 runs (210 to 235 atoms): 1,583 to 3,837 s each on 32 vCPUs (AMD EPYC, Intel Xeon).", "PBEsol single point with optical matrix elements, in VASP, 6 runs (210 to 235 atoms): 1,181 to 2,223 s each on 32 vCPUs (AMD EPYC, Intel Xeon).", "LDA single point with optical matrix elements, in VASP, 6 runs (210 to 235 atoms): 894 to 2,382 s each on 32 vCPUs (AMD EPYC, Intel Xeon)."]}